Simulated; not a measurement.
{"formula": "Cs2LiScBr6", "space_group": "R-3m", "property": "orbital make-up of the electronic states", "method": {"name": "r²SCAN+rVV10, with Löwdin's projections of the states", "program": "our DFT code", "known_error": "In our tests on 61 crystals, our DFT code and VASP agreed within 0.05 eV on a centre and 1 point on a share nine times in ten, but another choice of orbitals often changes a share by 10 to 60% of itself, and typically moves a centre by 0.1 eV, or by 0.3 for an early metal's d and 0.7 for a metal's p."}, "notes": ["Our DFT code projects the states on free atoms' orbitals, made orthogonal by Löwdin's method, and our own script averages over energy, so counts and shares are approximate.", "A shell's centre is the mean energy of the middle 80% of its filled states, over all its element's atoms, and its marks are the means around their 10% and 90% points. Its count includes its share of the bonds, so a formally empty shell has one too.", "Energies are from the valence-band top, and states are counted down to −17 eV. A shell may have gaps between its marks, so its centre is a mean and needn't be a level. Weight in a distant band can pull a mark far out, and the centre too.", "The shares of the highest filled and the lowest empty state are means over any states that are degenerate with them. Those within 0.3 eV can differ, since a flatter band nearby can outweigh that state.", "The rest of the states lies in shells that aren't named, such as most elements' outer s, or in no orbital, as between the atoms. Most metals' empty p shells aren't projected on, so their neighbours' counts and shares take in part of that weight.", "The empty d shell of Cs isn't projected on, so the other atoms' shares take in part of that weight.", "The d shell of Sc is wide enough to take in part of the neighbours' states, so its weight in the filled states can be too high.", "These states are calculated without spin–orbit coupling, which would split Br 4p and Cs 5p.", "The remaining notes are on the crystal's structure and ground state.", "The gap of a halide in r²SCAN+rVV10 is typically 25 to 35% too narrow, by our tests."], "structure": {"cell": {"a": 7.585, "c": 37.823}, "sites": [["Cs", "6c", 0, 0, 0.1256], ["Cs", "6c", 0, 0, 0.2915], ["Li", "3a", 0, 0, 0], ["Li", "3b", 0, 0, 0.5], ["Sc", "6c", 0, 0, 0.4145], ["Br", "18h", 0.162, 0.838, 0.4564], ["Br", "18h", 0.1652, 0.8348, 0.625]], "relaxed_in": "r²SCAN+rVV10", "starting_structure": "a calculated one from the Alexandria database"}, "values": {"filled_shells": {"Cs 5p": {"electrons_per_atom": 6.0, "centre_eV": -6.54, "lower_mark_eV": -6.6, "upper_mark_eV": -6.4}, "Sc 3d": {"electrons_per_atom": 1.6, "centre_eV": null, "lower_mark_eV": null, "upper_mark_eV": -1.2}, "Br 4p": {"electrons_per_atom": 5.6, "centre_eV": -1.35, "lower_mark_eV": -2.6, "upper_mark_eV": -0.3}}, "shares_within_0.3_eV_of_the_valence_band_top_percent": {"Br 4p": 99, "the rest": 1}, "shares_within_0.3_eV_of_the_conduction_band_bottom_percent": {"Sc 3d": 87, "Br 4p": 9, "the rest": 4}, "shares_of_the_highest_filled_state_percent": {"Br 4p": 100}, "shares_of_the_lowest_empty_state_percent": {"Sc 3d": 87, "Br 4p": 8, "the rest": 5}}, "ground_state": {"method": "r²SCAN+rVV10", "program": "our DFT code", "energy_above_hull_meV_per_atom": 0, "magnetic_order": "none"}, "notes_on_the_results": {"notes": ["Part of Sc 3d lies far down, among the s bands, which pull its lower mark down to −9.0 eV, and can pull its centre too, which comes out at −2.13 eV, so neither is given as a value.", "The highest energy at which Cs 5p holds most of the states is −6.40 eV, and the next band begins 2.85 eV above that."]}, "run_times": {"this_property": ["Our DFT code, r²SCAN+rVV10 single point with density of states (20 atoms, 4×4×4 k-mesh, 9×9×9 k-mesh for the density of states): 75 s on 16 vCPUs (Intel Xeon)."]}}